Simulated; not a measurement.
{"series": "The residual resistivity of amorphous Ru–Al–C with about 10 at.% C", "what_changes": "the share of Al, in place of Ru", "about": "These values are gathered from the members' own records, and the series may have further members that aren't given here. A pair of members is compared in the methods that have both. The methods disagree on it if two put it in opposite orders, each by more than any stated margin, and it's otherwise too close to tell if one is within that margin. Signs are counted likewise. A percentage is null where the mean size is within the margin. Agreement between methods doesn't show that they're right.", "quantities": [{"quantity": "the residual resistivity, in µΩ·cm", "methods_and_checks": ["The Kubo–Greenwood formula on plane-wave DFT in VASP, with our own extrapolation from an added scattering rate η to none, in three glasses of about 140 atoms that a learned potential quenched, with their atoms at rest after relaxations by a learned potential and then PBEsol. The cells' scatter leaves a value unsure by several per cent or more, in all the methods alike, so close members' order is unsure. We haven't tested the size of the glass's cell, or the speed of its quench. This method missed its lab check on glasses. r²SCAN (or PBEsol, for one with moments) was off by a factor of 1.5 on average, where our limit for passing is 1.35, against the measured resistivities of 14 amorphous alloys of transition metals with Si, Al or N. It was too low for 12 of them, and sevenfold too low for the richest in Si. It also put two of Ti with Si in the wrong order, among three pairs that differ only in composition. All were of two elements, only one had N, and none had Cu, Ru, Rh, Ir, B, C, O or two transition metals."], "members": [{"member": "17.9 at.% Al", "note": "Up to 2 of a cell's light atoms ended within 1.6 Å of another, and so are bonded to each other.", "r²SCAN": 135.0, "PBEsol": 131.0, "LDA": 130.0}, {"member": "35.7 at.% Al", "r²SCAN": 214.0, "PBEsol": 201.0, "LDA": 199.0}, {"member": "54.3 at.% Al", "note": "Above about 300 µΩ·cm, localisation and the functionals' too small gaps matter, so the true value may be far higher. Up to 4 of a cell's light atoms ended within 1.6 Å of another, and so are bonded to each other. A relaxation stopped early, with forces of up to 0.17 eV/Å and pressures of up to 0.1 GPa.", "r²SCAN": 405.0, "PBEsol": 376.0, "LDA": 373.0}], "agreement": {"margin": 10.0, "all methods": {"on_each_member's_sign": {"agree": 3, "disagree": 0}, "on_each_pair's_order": {"agree": 3, "disagree": 0}}, "PBEsol against r²SCAN": {"on_each_member's_sign": {"agree": 3, "disagree": 0}, "on_each_pair's_order": {"agree": 3, "disagree": 0}, "mean_difference": -15.3, "mean_absolute_difference_as_percent_of_the_mean_size": 6.1, "mean_absolute_difference_in_changes_between_members_as_percent_of_their_mean_size": 9.3}, "LDA against r²SCAN": {"on_each_member's_sign": {"agree": 3, "disagree": 0}, "on_each_pair's_order": {"agree": 3, "disagree": 0}, "mean_difference": -17.3, "mean_absolute_difference_as_percent_of_the_mean_size": 6.9, "mean_absolute_difference_in_changes_between_members_as_percent_of_their_mean_size": 10.0}}}]}